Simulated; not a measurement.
{"formula": "TlH2SCl", "space_group": "Pmma", "property": "effective masses", "method": {"name": "r²SCAN+rVV10 without spin–orbit coupling or phonons, as the bare bands' conductivity masses, averaged over each edge's carriers at 300 K", "program": "The DFT code and BoltzTraP2 26.3.1", "known_error": "Without spin–orbit coupling, masses in compounds of Tl, Pb, Bi, Po or At can be far off, and in our tests on two lead chalcogenides were about four times the measured ones or more."}, "notes": ["The layers lie in the ab plane.", "A carrier's mass is the harmonic mean over directions.", "The distance to the next band is the least at one k-point, among the states within 0.1 eV of the edge.", "Spin–orbit coupling on its heavy atoms can change the masses markedly.", "The remaining notes are on the crystal's structure and ground state.", "Without spin–orbit coupling, the gap in r²SCAN+rVV10 of a halide of Tl or Pb is typically about 10% too narrow.", "With spin–orbit coupling a gap in r²SCAN+rVV10 is usually too narrow, so it needn't be nearer the real one than the gap without."], "caution": "The crystal's structure or ground state is in some doubt; see the notes after the results.", "values": {"electron_mass_mₑ": 0.36, "electron_masses_by_direction_mₑ": {"along a": 0.28, "along b": 0.31, "along c": 0.67}, "electron_mass_within_layers_mₑ": 0.29, "electron_density_of_states_mass_mₑ": 0.41, "effective_density_of_conduction_states_at_300_K_per_cm3": 6.6e+18, "conduction_bottom_at": "Γ", "distance_to_the_next_conduction_band_eV": 0.37, "hole_mass_mₑ": 0.56, "hole_masses_by_direction_mₑ": {"along a": 0.37, "along b": 0.45, "along c": 2.1}, "hole_mass_within_layers_mₑ": 0.41, "hole_density_of_states_mass_mₑ": 0.65, "effective_density_of_valence_states_at_300_K_per_cm3": 1.3e+19, "valence_top_at": "Γ", "distance_to_the_next_valence_band_eV": 0.88}, "structure": {"cell": {"a": 8.838, "b": 4.514, "c": 5.739}, "sites": [["Tl", "2a", 0, 0, 0], ["H", "4k", 0.25, 0.2166, 0.393], ["S", "2e", 0.25, 0, 0.5568], ["Cl", "2f", 0.25, 0.5, 0.0429]], "relaxed_in": "r²SCAN+rVV10", "starting_structure": "a calculated one, made by putting other elements into a structure from the Materials Project or the Crystallography Open Database and relaxing it with the learned potential PET-OMat"}, "ground_state": {"method": "r²SCAN+rVV10", "program": "dft", "energy_above_hull_meV_per_atom": 51, "magnetic_order": "none"}, "notes_on_the_results": {"notes": ["The remaining notes are on the crystal's structure and ground state.", "The crystal's relaxation moved far from the starting structure."]}, "run_times": {"this_property": ["r²SCAN+rVV10 single point with band energies (10 atoms, 48 k-points, bands at 54 k-points): 14 s on 4 vCPUs (Intel Xeon).", "r²SCAN+rVV10 single point with band energies, 5 runs (10 atoms, 48 k-points): from 4 s (bands at 88 k-points) to 12 s (bands at 320 k-points) on 16 vCPUs, summing to 38 s.", "BoltzTraP2, band interpolation and Boltzmann transport (10 atoms, 3 bands, 565 irreducible k-points): 17 s on 4 vCPUs (AMD EPYC).", "Together these used 12 vCPU-minutes."]}}